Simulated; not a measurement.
{"formula": "Ti2RhC", "space_group": "R-3m", "property": "orbital make-up of the electronic states", "method": {"name": "r²SCAN, with Löwdin's projections of the states", "program": "our DFT code", "known_error": "In our tests on 61 crystals, our DFT code and VASP agreed within 0.05 eV on a centre and 1 point on a share nine times in ten, but another choice of orbitals often changes a share by 10 to 60% of itself, and typically moves a centre by 0.1 eV, or by 0.3 for an early metal's d and 0.7 for a metal's p."}, "notes": ["Our DFT code projects the states on free atoms' orbitals, made orthogonal by Löwdin's method, and our own script averages over energy, so counts and shares are approximate.", "A shell's centre is the mean energy of the middle 80% of its filled states, over all its element's atoms, and its marks are the means around their 10% and 90% points. Its count includes its share of the bonds, so a formally empty shell has one too.", "Energies are from the Fermi level, and states are counted down to −12 eV, or −17 for Ti 3d and C 2p. A shell may have gaps between its marks, so its centre is a mean and needn't be a level. Weight in a distant band can pull a mark far out, and the centre too.", "Densities of states are of both spins, and are converged to about 5%, except beside narrow peaks and in dips. Those at the Fermi level are averaged over about 0.1 eV, so beside a steep edge they take in its tail.", "The rest of the states lies in shells that aren't named, such as most elements' outer s, or in no orbital, as between the atoms. Most metals' empty p shells aren't projected on, so their neighbours' counts and shares take in part of that weight."], "values": {"filled_shells": {"Ti 3d": {"electrons_per_atom": 2.8, "centre_eV": -2.64, "lower_mark_eV": -6.3, "upper_mark_eV": -0.3}, "Rh 4d": {"electrons_per_atom": 8.4, "centre_eV": -2.77, "lower_mark_eV": -4.1, "upper_mark_eV": -1.1}, "C 2p": {"electrons_per_atom": 3.3, "centre_eV": -3.53, "lower_mark_eV": -5.2, "upper_mark_eV": -2.0}}, "states_at_the_fermi_level_per_eV_per_atom": 0.59, "mean_states_per_eV_per_atom_in_ranges_from_the_fermi_level": {"−1.5 to 0 eV": 0.53, "−0.3 to 0 eV": 0.73, "0 to 0.3 eV": 0.51, "0 to 1.5 eV": 0.63}, "shares_at_the_fermi_level_percent": {"Ti 3d": 50, "Rh 4d": 34, "C 2p": 2, "the rest": 14}, "states_at_the_fermi_level_per_eV_per_atom_of_its_element": {"Ti 3d": 0.59, "Rh 4d": 0.8, "C 2p": 0.058}}, "structure": {"cell": {"a": 2.99, "c": 19.634}, "sites": [["Ti", "6c", 0, 0, 0.2284], ["Rh", "3a", 0, 0, 0], ["C", "3b", 0, 0, 0.5]], "relaxed_in": "r²SCAN", "starting_structure": "a calculated one from the Alexandria database"}, "ground_state": {"method": "r²SCAN", "program": "our DFT code", "energy_above_hull_meV_per_atom": 116, "magnetic_order": "none"}, "notes_on_the_results": {"notes": ["Within 1.5 eV of the Fermi level the density of states, per eV and atom and averaged over about 0.1 eV, is highest (0.84) at +1.40 eV. Within 1.5 eV of the Fermi level it is lowest (0.30) at −1.15 eV."]}, "run_times": {"this_property": ["Our DFT code, r²SCAN single point with density of states (4 atoms, 14×14×14 k-mesh, 25×25×25 k-mesh for the density of states): 15 s on 16 vCPUs (AMD EPYC)."]}}